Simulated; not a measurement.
{"formula": "IrPtSi2", "space_group": "Pmc2_1", "property": "orbital make-up of the electronic states", "method": {"name": "r²SCAN, with Löwdin's projections of the states", "program": "our DFT code", "known_error": "In our tests on 61 crystals, our DFT code and VASP agreed within 0.05 eV on a centre and 1 point on a share nine times in ten, but another choice of orbitals often changes a share by 10 to 60% of itself, and typically moves a centre by 0.1 eV, or by 0.3 for an early metal's d and 0.7 for a metal's p."}, "notes": ["Our DFT code projects the states on free atoms' orbitals, made orthogonal by Löwdin's method, and our own script averages over energy, so counts and shares are approximate.", "A shell's centre is the mean energy of the middle 80% of its filled states, over all its element's atoms, and its marks are the means around their 10% and 90% points. Its count includes its share of the bonds, so a formally empty shell has one too.", "Energies are from the Fermi level, and states are counted down to −12 eV, or −17 for Si 3p. A shell may have gaps between its marks, so its centre is a mean and needn't be a level. Weight in a distant band can pull a mark far out, and the centre too.", "Densities of states are of both spins, and are converged to about 5%, except beside narrow peaks and in dips. Those at the Fermi level are averaged over about 0.1 eV, so beside a steep edge they take in its tail.", "The rest of the states lies in shells that aren't named, such as most elements' outer s, or in no orbital, as between the atoms. Most metals' empty p shells aren't projected on, so their neighbours' counts and shares take in part of that weight.", "These states are calculated without spin–orbit coupling, which would split Ir 5d and Pt 5d."], "structure": {"cell": {"a": 3.545, "b": 6.048, "c": 5.46}, "sites": [["Ir", "2a", 0, 0.0491, 0], ["Pt", "2b", 0.5, 0.4491, 0.011], ["Si", "2a", 0, 0.32, 0.6787], ["Si", "2b", 0.5, 0.1606, 0.321]], "relaxed_in": "r²SCAN", "starting_structure": "a calculated one from the Open Quantum Materials Database"}, "values": {"filled_shells": {"Ir 5d": {"electrons_per_atom": 8.1, "centre_eV": -3.84, "lower_mark_eV": -6.9, "upper_mark_eV": -1.4}, "Pt 5d": {"electrons_per_atom": 8.9, "centre_eV": -4.77, "lower_mark_eV": -7.3, "upper_mark_eV": -2.4}, "Si 3p": {"electrons_per_atom": 2.7, "centre_eV": -4.93, "lower_mark_eV": -8.9, "upper_mark_eV": -1.3}}, "states_at_the_fermi_level_per_eV_per_atom": 0.13, "mean_states_per_eV_per_atom_in_ranges_from_the_fermi_level": {"−1.5 to 0 eV": 0.36, "−0.3 to 0 eV": 0.13, "0 to 0.3 eV": 0.14, "0 to 1.5 eV": 0.21}, "shares_at_the_fermi_level_percent": {"Si 3p": 40, "Ir 5d": 27, "Pt 5d": 16, "the rest": 17}, "states_at_the_fermi_level_per_eV_per_atom_of_its_element": {"Ir 5d": 0.14, "Pt 5d": 0.082, "Si 3p": 0.1}}, "ground_state": {"method": "r²SCAN", "program": "our DFT code", "energy_above_hull_meV_per_atom": 0, "magnetic_order": "none"}, "notes_on_the_results": {"notes": ["Within 1.5 eV of the Fermi level the density of states, per eV and atom and averaged over about 0.1 eV, is highest (0.72) at −1.45 eV. Within 1.5 eV of the Fermi level it is lowest (0.13) at the Fermi level."]}, "run_times": {"this_property": ["Our DFT code, r²SCAN single point with density of states (8 atoms, 420 k-points, 2,508-point k-mesh for the density of states): 29 s on 16 vCPUs (AMD EPYC)."]}}